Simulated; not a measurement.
{"formula": "RuAsP", "space_group": "Pmn2_1", "property": "band gap under pressure", "method": {"name": "r²SCAN, from cells of slightly less and more volume with the shape and atoms relaxed, at 0 K", "program": "dft", "known_error": "In our tests of r²SCAN on nine mostly stiff crystals without moments, the gap's dE/d ln V was on average 1.0 eV from the measured one and its dE/dP 7 meV per GPa, though a soft crystal's error per GPa can be many times that."}, "caution": "Some of these results are doubtful; see the notes after them.", "structure": {"cell": {"a": 2.947, "b": 5.284, "c": 6.049}, "sites": [["Ru", "2a", 0, 0.2332, 0], ["As", "2a", 0, 0.4119, 0.3769], ["P", "2a", 0, 0.0772, 0.6367]], "relaxed_in": "r²SCAN", "starting_structure": "a calculated one from the Open Quantum Materials Database"}, "values": {"gap_slope_with_pressure_meV_per_GPa": -0.3, "gap_slope_with_log_volume_eV": 0.06, "least_direct_gap_slope_with_log_volume_eV": -1.34, "hydrostatic_bulk_modulus_GPa": 177}, "ground_state": {"method": "r²SCAN", "program": "dft", "energy_above_hull_meV_per_atom": 6, "band_gap_eV": 0.6, "magnetic_order": "none"}, "notes_on_the_results": {"notes": ["With 2% less and more volume (steps of 0.02 in ln V), and the shape and atoms relaxed, the pressure changes by +3.71 and −3.37 GPa, which is a bulk modulus of 177 GPa. Each 1% of volume changes a by 0.46%, b by 0.25% and c by 0.29%.", "The r²SCAN gap changes by −2 meV when squeezed and by 0 meV when stretched, so dE/d ln V is 0.06 eV and dE/dP is −0.3 meV per GPa. The two sides differ, so that slope is rough.", "The least direct gap changes by +27 meV when squeezed and by −27 meV when stretched, so its dE/d ln V is −1.34 eV and its dE/dP is 7.5 meV per GPa.", "A slope of under 1 eV in the volume is within the method's error, so even its sign is unsure.", "The remaining notes are on the crystal's structure and ground state.", "At its size, the gap in r²SCAN is typically 20 to 40% too narrow, by our tests, and can be under half the real one."]}, "run_times": {"this_property": ["r²SCAN relaxation in a fixed cell, 6 runs (6 atoms, 396 k-points): from 17 s (2 steps) to 48 s (5 steps) on 4 vCPUs (AMD EPYC), summing to 3.1 min.", "r²SCAN single point with band energies, 3 runs (6 atoms, bands at 74 k-points): from 11 s (240 k-points) to 13 s (270 k-points) on 4 vCPUs (AMD EPYC), summing to 36 s.", "Together these used 15 vCPU-minutes."]}}